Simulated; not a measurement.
{"formula": "Rb3HoSc2S6", "space_group": "C2/m", "property": "Bader charges", "method": {"name": "r²SCAN+rVV10, with Bader's analysis of the density", "program": "our DFT code", "known_error": "In our tests on ten compounds of lanthanides with 4f in the core, our DFT code's charge on the lanthanide was 0.03 to 0.08 e higher than VASP's, and no other element's differed by more."}, "notes": ["A Bader charge is not an oxidation state: in a salt it's usually smaller, and in an alloy it also counts how the atoms share the space.", "Our own script averages the atoms' charges, and gives any maximum of the density on a bond between two like atoms of a non-metal or metalloid to those atoms.", "The remaining notes are on the crystal's structure and ground state.", "Ho is calculated as trivalent, with its 4f electrons held in the core, so their moment and levels are left out. Its PAW file is pslibrary's, regenerated with an added f projector that was set by agreement with VASP.", "The gap in r²SCAN+rVV10 is usually too narrow, but the 4f levels that are left out, above all Pr's and Tb's, can really lie inside a wide gap, and make the real one narrower still."], "values": {"mean_charges_e": {"Rb": 0.79, "Ho": 1.96, "Sc": 1.9, "S": -1.36}, "mean_basin_volumes_Å3": {"Rb": 26.1, "Ho": 15.1, "Sc": 10.4, "S": 30.7}}, "structure": {"cell": {"a": 6.743, "b": 11.682, "c": 7.899, "beta": 106.56}, "sites": [["Rb", "2a", 0, 0, 0], ["Rb", "4g", 0, 0.3357, 0], ["Ho", "2d", 0, 0.5, 0.5], ["Sc", "4h", 0, 0.1669, 0.5], ["S", "4i", 0.2179, 0, 0.6866], ["S", "8j", 0.2347, 0.3278, 0.6876]], "relaxed_in": "r²SCAN+rVV10", "starting_structure": "a calculated one from the Alexandria database"}, "ground_state": {"method": "r²SCAN+rVV10", "program": "our DFT code", "energy_above_hull_meV_per_atom": 6, "magnetic_order_without_4f_moments": "none"}, "run_times": {"this_property": ["Our DFT code, r²SCAN+rVV10 single point with Bader charges (12 atoms, 180 k-points): 31 s on 16 vCPUs (Intel Xeon)."]}}